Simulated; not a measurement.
{"formula": "HfIrCuSn", "space_group": "F-43m", "property": "Bader charges", "method": {"name": "r²SCAN, with Bader's analysis of the density", "program": "our DFT code", "known_error": "In our tests on over 100 crystals, our DFT code's and VASP's mean charges of an element differed by 0.01 e in the median, and by about 0.3 e at most, in perchlorates, where our DFT code's match a calculation with all the electrons."}, "notes": ["A Bader charge is not an oxidation state: in a salt it's usually smaller, and in an alloy it also counts how the atoms share the space.", "Our own script averages the atoms' charges, and gives any maximum of the density on a bond between two like atoms of a non-metal or metalloid to those atoms.", "The values leave out spin–orbit coupling.", "The remaining notes are on the crystal's structure and ground state.", "In an intermetallic compound, boride, carbide or silicide of a transition metal, the gap in r²SCAN can be too wide as well as too narrow."], "values": {"mean_charges_e": {"Hf": 1.66, "Ir": -1.81, "Cu": -0.16, "Sn": 0.31}, "mean_basin_volumes_Å3": {"Hf": 13.1, "Ir": 22.8, "Cu": 13.2, "Sn": 17.6}}, "structure": {"cell": {"a": 6.436}, "sites": [["Hf", "4a", 0, 0, 0], ["Ir", "4c", 0.25, 0.25, 0.25], ["Cu", "4d", 0.75, 0.75, 0.75], ["Sn", "4b", 0.5, 0.5, 0.5]], "relaxed_in": "r²SCAN", "starting_structure": "a calculated one from the Open Quantum Materials Database"}, "ground_state": {"method": "r²SCAN", "program": "our DFT code", "energy_above_hull_meV_per_atom": 103, "magnetic_order": "none"}, "run_times": {"this_property": ["Our DFT code, r²SCAN single point with Bader charges (4 atoms, 8×8×8 k-mesh): 9 s on 4 vCPUs (AMD EPYC)."]}}